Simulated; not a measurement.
{"formula": "VNi9Si2", "space_group": "P4/mmm", "property": "magnetic moments under pressure", "method": {"name": "r²SCAN, from cells of slightly less and more volume with the shape and atoms relaxed, at 0 K", "program": "dft", "known_error": "In our tests of r²SCAN on three strongly magnetic metals, the net moment's fall with pressure was within 12% of the measured one in two of them, but three times too small in YFe₂, and in 29 crystals whose d ln m/d ln V was 1 or more, another meta-GGA found no magnetic order in half, and typically differed by a factor of two in the rest."}, "caution": "The crystal's structure or ground state is in some doubt; see the notes after the results.", "values": {"log_moment_slope_with_log_volume": null, "hydrostatic_bulk_modulus_GPa": 239}, "structure": {"cell": {"a": 3.485, "c": 10.432}, "sites": [["V", "1a", 0, 0, 0], ["Ni", "1c", 0.5, 0.5, 0], ["Ni", "2e", 0, 0.5, 0.5], ["Ni", "2h", 0.5, 0.5, 0.3344], ["Ni", "4i", 0, 0.5, 0.1682], ["Si", "2g", 0, 0, 0.3366]], "relaxed_in": "r²SCAN", "starting_structure": "a calculated one from the Alexandria database"}, "ground_state": {"method": "r²SCAN", "program": "dft", "energy_above_hull_meV_per_atom": 8, "magnetic_order": "ferromagnetic", "kind_of_order_is_decided_in_this_method": false}, "notes_on_the_results": {"notes": ["With 2% less and more volume (steps of 0.02 in ln V), and the shape and atoms relaxed, in the same magnetic order, the pressure changes by +5.01 and −4.55 GPa, which is a bulk modulus of 239 GPa. Each 1% of volume changes a by 0.33% and c by 0.34%.", "The moments are too weak for a slope, at 0.033 μB per atom. From the squeezed cell to the stretched one, the integral of the spin density's size is 0.030, 0.033 and 0.037 μB per atom.", "The remaining notes are on the crystal's structure and ground state.", "The magnetic order is undecided, since the lowest states are too close to rank with confidence. DFT often gives a metal weak moments that the real one lacks, so this one's may not be real."]}, "run_times": {"this_property": ["r²SCAN relaxation in a fixed cell, 7 runs (12 atoms, 726 k-points, spin-polarised): from 15 s (1 step) to 35 s (3 steps) on 16 vCPUs (AMD EPYC), summing to 2.6 min."]}}